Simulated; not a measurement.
{"material": "amorphous Pb₄₆Bi₃₉W₁₅ oxide", "nominal_atomic_percent": {"Bi": 15.63, "O": 59.92, "Pb": 18.44, "W": 6.01}, "how_its_cells_were_made": "The learned potential PET-MAD-S 1.6 cooled 6 melts of about 101 atoms (starting temperature 4000 to 4500 K) at 88 to 99 K/ps, with its pressure corrected to DFT's, to 45% of their starting temperature, and then to 300 K in a few ps. VASP, in r²SCAN+rVV10 without spin, then relaxed each glass's atoms and volume at 0 K. Springs kept the hot anions from pairing. So fast a quench leaves more disorder than a real glass has, and the composition may really crystallise or unmix.", "cell": "Number 1 of 6. One cell's values scatter about the glass's.", "atoms_in_the_cell": {"Bi": 16, "O": 61, "Pb": 19, "W": 6}, "structure": {"method": "A learned potential's quench, last relaxed in r²SCAN+rVV10 by our DFT code.", "cubic_cell_side_angstrom": 12.527, "positions_angstrom": {"Bi": [[12.38, 0.61, 2.21], [0.07, 9.41, 7.71], [6.13, 2.21, 1.62], [7.19, 11.18, 7.04], [8.05, 4.49, 3.68], [0.7, 10.45, 12.42], [10.61, 12.5, 7.44], [3.25, 12.4, 1.3], [6.4, 6.08, 6.31], [9.16, 8.07, 5.74], [5.94, 9.2, 4.1], [8.31, 0.44, 4.36], [1.25, 0.84, 5.66], [5.04, 3.45, 4.74], [9.54, 8.96, 9.82], [11.01, 0.05, 10.87]], "O": [[11.21, 4.28, 5.55], [7.09, 8.49, 5.77], [10.41, 3.27, 3.02], [11.23, 11.62, 0.47], [2.74, 11.54, 5.82], [6.36, 11.03, 5.04], [4.49, 3.41, 2.57], [3.68, 1.27, 11.74], [0.02, 5.05, 10.86], [4.94, 9.09, 11.3], [9.2, 1.14, 9.47], [5.35, 5.23, 8.52], [10.73, 10.77, 9.73], [1.56, 10.38, 8.75], [0.56, 12.14, 4.07], [1.21, 11.49, 1.69], [8.69, 8.49, 0.23], [1.67, 2.7, 10.65], [12.45, 5.72, 1.56], [2.45, 7.57, 11.56], [4.11, 3.57, 9.95], [6.77, 2.11, 9.21], [5.1, 6.1, 11.49], [8.49, 6.1, 5.95], [8.33, 1.16, 1.81], [6.05, 5.43, 4.21], [3.74, 2.87, 7.39], [0.89, 8.47, 1.82], [11.8, 7.76, 12.1], [11.37, 1.42, 6.06], [0.66, 12.21, 11.25], [9.17, 2.3, 5.09], [6.64, 3.92, 6.3], [1.83, 1.57, 1.66], [1.56, 8.63, 6.43], [6.66, 2.44, 3.8], [7.44, 3.88, 1.62], [4.19, 8.61, 5.25], [2.78, 1.76, 4.5], [5.16, 11.82, 7.41], [7.54, 2.3, 11.78], [6.48, 7.67, 1.7], [7.53, 0.71, 6.54], [2.53, 4.13, 0.21], [8.73, 6.17, 2.35], [8.69, 12.38, 11.67], [6.36, 12.31, 10.36], [9.29, 11.35, 5.62], [0.12, 2.24, 4.06], [5.02, 3.52, 12.39], [7.67, 9.72, 9.79], [9.57, 8.65, 7.72], [2.88, 10.71, 12.45], [8.3, 9.05, 3.17], [10.63, 8.0, 2.2], [10.37, 12.45, 3.34], [12.12, 0.68, 8.86], [3.87, 11.34, 3.17], [3.69, 5.46, 6.42], [2.19, 5.07, 8.75], [12.08, 11.14, 6.58]], "Pb": [[9.34, 2.82, 0.87], [0.24, 3.9, 0.18], [6.72, 10.29, 11.66], [0.69, 7.11, 10.38], [6.36, 4.47, 10.67], [0.35, 3.7, 9.12], [4.49, 5.45, 1.05], [2.03, 10.31, 3.93], [4.83, 0.93, 8.92], [4.59, 0.11, 5.02], [2.55, 7.15, 5.11], [11.05, 10.64, 4.41], [8.19, 2.73, 7.39], [4.2, 7.48, 10.06], [1.65, 0.03, 9.34], [3.7, 8.73, 0.55], [2.16, 3.28, 3.01], [3.54, 9.94, 7.31], [9.14, 11.54, 1.35]], "W": [[8.23, 7.84, 1.82], [3.76, 4.54, 7.99], [12.05, 7.45, 1.32], [10.97, 2.8, 4.71], [3.32, 2.98, 11.48], [7.73, 1.01, 10.54]]}}, "density": {"method": "The volume that VASP's r²SCAN+rVV10 gave after the learned potential's quench.", "known_error": "It was 4% from the measured density (root mean square) in 45 oxide glasses and dense films.", "g_per_cm3": 7.91}, "thermal_conductivity": {"method": "Calculated by the harmonic theory of Allen and Feldman, in r²SCAN+rVV10 without spin, by our plane-wave PAW DFT code. That relaxed the cell's atoms again at its volume, to 0.003 eV/Å, and found its force constants by perturbation theory, at 500 eV and Γ. They were interpolated to 4×4×4 wavevectors, with the long-ranged forces of the Born charges. A mode's diffusivity sums its couplings to the others by the heat flux, and we gave that sum's delta function a Gaussian's standard deviation of 0.67 meV, which is four spacings of the lower half of the modes. The modes have Bose–Einstein statistics, and the structure is frozen at every temperature. Anharmonicity, the long free paths of sound waves, any electrons' heat and a film's interfaces are left out.", "known_error": "It usually reads low, and it failed its check on films. For about 55 bulk oxide glasses at room temperature, it gave a median 0.8 of the measured value, and 0.65 to 1.1 for eight in ten. About a quarter of those were measured as diffusivities, which we multiplied by our own heat capacities. For 19 oxide and nitride films the median was 0.8 too, but that range was 0.5 to 1.6, and it predicted the changes between one laboratory's films no better than assuming none. In–Zn and In–Ga–Zn oxides read 0.45 to 0.75, and no oxide of Hf or Zr could be checked. Other temperatures are nearly unchecked, and the cold values can be much lower still, as Si₃N₄'s was at 100 K.", "at_300_k_w_per_m_k": 0.348, "along_x_y_and_z_at_300_k_w_per_m_k": [0.387, 0.287, 0.371], "by_temperature_w_per_m_k": {"100 K": 0.213, "150 K": 0.267, "200 K": 0.305, "250 K": 0.331, "300 K": 0.348, "400 K": 0.369, "500 K": 0.38, "600 K": 0.387}}, "dielectric_response": {"method": "Perturbation theory in r²SCAN+rVV10 by our DFT code, on a shifted 2×2×2 mesh, with the ions' part from the harmonic modes at Γ. One soft mode can dominate that part in a cell.", "known_error": "These weren't themselves checked against measurements. In 356 oxide cells both constants were a median 2% above those of a method in VASP, whose static constant erred by about 25% against measured oxides. That one was 1.6 to 1.8 times too high for five of nine films with much La or Zr, and only 0.4 to 0.6 of the four highest measured constants, those of Nb₂O₅, SrTa₂O₆, LaLuO₃ and a bismuth borate.", "electronic_dielectric_constant": 4.76, "static_dielectric_constant": 22.5, "mean_born_charges_e": {"Bi": 3.86, "O": -2.4, "Pb": 2.84, "W": 5.12}}, "run_times": ["r²SCAN+rVV10 relaxation, perturbation theory with a field and Allen–Feldman sums in our DFT code (102 atoms): 1,117 s on 16 vCPUs (AMD EPYC)."]}